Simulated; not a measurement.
{"step": "Rh(Me-amd)* → Rh(CH3NC(CH3)NCH2)* + H*", "abbreviations": {"Me-amd": "N,N'-dimethylacetamidinate, C4H9N2"}, "face": "RhAl(110)", "about": "Part of a network of reactions for the thermal atomic layer deposition of RhAl on itself. The slab was cut from the crystal at rev-vdW-DF2's lattice (a = 2.990 Å), and is 6.4 Å thick, with its lowest 50% of atoms held and Al and Rh outermost. In rev-vdW-DF2 it had the lowest surface energy of 8 endings of 5 low-index faces that aren't polar, each in its smallest cell, at chemical potentials midway between those of the film's equilibria with its two neighbouring solids. In rev-vdW-DF2's tests of this slab with Cl, CO and an adatom, a finer k-mesh than the energies' moved an energy of adsorption by up to 0.04 eV (2.3%), a wider cell (where the site was the same) by 0.009 eV (0.5%), and more held layers by 0.06 eV (3.7%), where the percentages are of those energies' mean size.", "method": "Plane-wave PAW DFT in our DFT code. rev-vdW-DF2 made the structures and vibrations, from starts that learned potentials proposed, and r²SCAN+rVV10, optB88-vdW and RPBE are single points on those structures. optB88-vdW is close kin to rev-vdW-DF2, so their agreement shows little, and RPBE has no dispersion, so it binds large fragments too weakly. A star marks what is adsorbed. Each fragment is alone in its cell on a clean face, where a film that grows is crowded and rough. Energies are electronic, with no zero-point energy unless they say so. The slab is Al32Rh32, with its lowest 32 atoms held, in a cell of 1.01 nm² by 25 Å, with a dipole correction. Its k-mesh is 2×2 shifted for structures and 3×3 for energies, which are extrapolated from a Gaussian smearing of 0.2 eV. Each energy had a search for lower electronic states. rev-vdW-DF2's also tested for a magnet, and the other methods have spin only where it found one. Wavenumbers are with the slab held still, so by the reduced mass the stretch of a bond to one of its atoms is too low, by up to about half where that atom is much the lighter. Reactants and products are each at their lowest found, and apart, from runs that aren't among those timed here. Atoms count as bonded within 1.22 times the sum of their covalent radii plus 0.1 Å, and hollows of different stacking aren't told apart.", "search": "The learned potential PET-MAD began 18 scans and 40 guesses with the bonds half made, and refined the lowest, which it also tried at 24 other places. Another learned potential climbed from 32 copies of the lowest tops. DFT tried 4 of the lowest paths, and a lower one may exist. Moves between sites and conformers are taken to be faster than the step. One calculator jumped between all these structures, which is the likely cause of any warning on its trajectory's energy.", "known_errors": ["Against 15 barriers of small molecules on Ru, Rh, Ir and NiAl, derived from measurements (three are those of functionals that match molecular beams, one of them RPBE), the mean absolute error was 0.41 eV (46% of the mean size) in rev-vdW-DF2, 0.50 (55%) in r²SCAN+rVV10, 0.35 (39%) in optB88-vdW and 0.16 (18%) in RPBE. On average rev-vdW-DF2 put the 7 from the gas 0.56 eV (77%) too low, the 5 splittings on the surface 0.29 eV (31%) too low and the 3 recombinations 0.28 eV (22%) too high. In rev-vdW-DF2, 29 differences between them of over 0.2 eV (0.87 on average) were 58% off, and 86% had the right sign. So rev-vdW-DF2 missed our pass mark (0.2 eV and 25%, with differences under 50% off and 85% right in sign). RPBE met it. Trends between faces are barely tested. No measured case had a halogen, a precursor or a large ligand, or was on Mo or a silicide.", "In all 26 whole reactions that were checked against tabulated enthalpies (of metal halides, carbonyls and RuO₄), all four methods put the way from the gaseous precursor to the film too far uphill, by a mean 1.6 to 1.9 eV a molecule (47% to 57% of the mean size). Their spread doesn't show this error, and how it's shared among the steps is unknown.", "A random 162 steps were searched again on PET-MAD alone, about three times as hard and from another seed. In rev-vdW-DF2 its top was over 0.1 eV lower (about 14% of a typical barrier) in 24, and that much higher in 11. Only 10 of the lower ones were converged saddles that lead to the products, and those were at most 0.5 eV lower.", "As a test of the program alone, VASP made r²SCAN+rVV10 single points on the same structures for 1099 steps of smaller fragments without spin. Its barriers differed from our DFT code's by a mean 0.004 eV (0.6% of their mean size), and by at most 0.03."], "outcome": "The top is a saddle that was converged on DFT's forces, with a negative curvature along its mode. DFT relaxations from its two sides gave the structures before and after it. Those could stop at 0.05 eV/Å, so either may be a shelf and no true minimum.", "top_above_the_reactants_eV": {"rev-vdW-DF2": 0.67, "r²SCAN+rVV10": 0.73, "optB88-vdW": 0.72, "RPBE": 0.41, "range": "0.32 eV, 51% of their mean size (0.06 eV without RPBE)"}, "reaction_energy_eV": {"rev-vdW-DF2": -0.22, "r²SCAN+rVV10": -0.27, "optB88-vdW": -0.12, "RPBE": -0.15, "range": "0.15 eV, 79% of their mean size (0.15 eV without RPBE)", "signs": "agree"}, "rates": {"about": "By transition-state theory, at kT/h over the highest in free energy of the top and the two sides, with no tunnelling, diffusion or count of equivalent paths. Where two fragments meet, a constant is per site, and is to be multiplied by both coverages. The adsorbate's atoms vibrate harmonically on a rigid slab, with imaginary modes and those under 50 cm⁻¹ raised to that, which understates the entropy of what is loosely bound.", "°C": [200, 300, 400], "forward": {"rev-vdW-DF2_zero_point_change_to_the_top_eV": -0.18, "rev-vdW-DF2_prefactor_over_the_top_at_300_°C_per_s": "3.0e+13", "log10_rate_constant_per_s": {"rev-vdW-DF2": [8.2, 9.2, 9.9], "r²SCAN+rVV10": [7.5, 8.6, 9.4], "optB88-vdW": [7.6, 8.7, 9.5], "RPBE": [10.9, 11.4, 11.8], "range": [3.4, 2.8, 2.4], "range_without_RPBE": [0.7, 0.6, 0.5]}}, "backward": {"rev-vdW-DF2_zero_point_change_to_the_top_eV": -0.01, "rev-vdW-DF2_prefactor_over_the_top_at_300_°C_per_s": "4.8e+13", "log10_rate_constant_per_s": {"rev-vdW-DF2": [4.3, 6.0, 7.2], "r²SCAN+rVV10": [3.1, 5.0, 6.3], "optB88-vdW": [4.8, 6.4, 7.5], "RPBE": [7.8, 8.9, 9.7], "range": [4.7, 3.9, 3.4], "range_without_RPBE": [1.7, 1.4, 1.2]}}}, "in_rev-vdW-DF2": {"apart": {"Rh(Me-amd)*": "Rh to 2 Al and 2 Rh; N to 1 Al; N to 1 Rh", "Rh(CH3NC(CH3)NCH2)*": "Rh to 2 Al and 2 Rh; N to 1 Rh; N to 1 Al", "H*": "H to 1 Al and 2 Rh"}, "along_the_path": {"before": {"eV_against_the_top_on_the_structures_mesh": -0.52, "parting_C2–H3_Å": 1.11, "bonded": "Rh to 2 Al and 2 Rh"}, "top": {"eV_against_the_top_on_the_structures_mesh": 0.0, "parting_C2–H3_Å": 1.88, "bonded": "Rh to 2 Al and 2 Rh; H to 1 Rh"}, "after": {"eV_against_the_top_on_the_structures_mesh": -0.09, "parting_C2–H3_Å": 3.29, "bonded": "Rh to 2 Al and 2 Rh; H to 1 Rh"}}, "at_the_top": {"bonds_to_the_slab_Å": {"Rh1–Al(s)": [2.32, 2.4], "Rh1–Rh(s)": [2.8, 2.82], "H3–Rh(s)": [1.66]}, "own_bonds_Å": {"Rh1–N6": 2.14, "C2–N6": 1.31, "N6–C7": 1.39, "C7–C8": 1.49, "Rh1–N12": 2.09, "C7–N12": 1.31, "N12–C13": 1.45}, "bader_charge_e": -0.78, "bader_charges_e": {"Rh1": -0.6, "C2": 0.56, "N6": -1.13, "C7": 0.97, "C8": 0.01, "N12": -1.08, "C13": 0.34}, "work_function_eV": {"clean": 5.05, "with_it": 3.71}, "d_band_centre_of_the_bonded_atoms_when_clean_eV": -1.61, "largest_move_of_a_slab_atom_Å": 0.13, "wavenumbers_cm-1": "252i 46 47 77 92 109 120 145 162 196 227 232 262 323 344 356 470 517 549 556 699 777 865 931 1002 1062 1086 1118 1149 1261 1346 1358 1378 1410 1419 1430 1443 1468 1566 1586 2874 2934 2958 2999 3006 3029 3055 3127", "structure_Å": "Rh1 0.00 0.00 1.69; C2 -0.78 2.78 3.11; H3 -0.16 3.60 1.54; H4 -1.80 2.88 2.75; H5 -0.35 3.60 3.69; N6 -0.25 1.57 3.12; C7 1.00 1.30 3.66; C8 1.78 2.29 4.46; H9 2.17 3.08 3.80; H10 2.63 1.83 4.97; H11 1.14 2.78 5.22; N12 1.40 0.13 3.24; C13 2.72 -0.41 3.50; H14 3.06 -0.20 4.53; H15 3.45 0.03 2.78; H16 2.70 -1.49 3.33; Al(s) -1.00 -1.38 0.00; Al(s) 0.86 1.26 -0.06; Rh(s) -1.81 1.13 -0.15; Rh(s) 1.65 -1.31 -0.15; Rh(s) -0.08 3.65 -0.12"}}, "run_times": ["a search for a fragment's poses with the learned potential PET-MAD (80 atoms): 496 s on 16 vCPUs (AMD EPYC).", "a search for a step's saddles with the learned potential PET-MAD (80 atoms): 536 s on 16 vCPUs (AMD EPYC).", "rev-vdW-DF2 search for a saddle and its ends in our DFT code, with the learned potential PET-MAD choosing the steps, 2 runs (80 atoms): 423 to 2,258 s each on 16 vCPUs (AMD EPYC, Intel Xeon).", "rev-vdW-DF2 relaxation of a slab in our DFT code (64 atoms): 21 s on 16 vCPUs (AMD EPYC).", "rev-vdW-DF2 single point on a slab in our DFT code, with a search for lower electronic states, 3 runs (64 to 80 atoms): 12 to 225 s each on 16 vCPUs (AMD EPYC).", "r²SCAN+rVV10 single point on a slab in our DFT code, with a search for lower electronic states, 2 runs (64 to 80 atoms): 72 to 94 s each on 16 vCPUs (AMD EPYC).", "optB88-vdW single point on a slab in our DFT code, with a search for lower electronic states, 2 runs (64 to 80 atoms): 21 to 112 s each on 16 vCPUs (AMD EPYC, Intel Xeon).", "RPBE single point on a slab in our DFT code, with a search for lower electronic states, 2 runs (64 to 80 atoms): 18 to 25 s each on 16 vCPUs (AMD EPYC).", "searches for saddles and their ends with a learned potential, and not DFT (80 atoms): 22 s on one shared H100.", "rev-vdW-DF2 force constants of an adsorbate by finite differences in our DFT code, 3 runs (80 atoms): 385 to 784 s each on 16 vCPUs (AMD EPYC)."]}